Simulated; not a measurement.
{"material": "bilayer NiS₂", "family": "van der Waals bilayers", "design": {"layer": "NiS2"}, "joint": "bilayer NiS₂", "method": "Two layers in vacuum, at 0 K, with their atoms and lattice relaxed in r²SCAN+rVV10 (PAW, 500 eV, and 700 eV for the lattice). They are also pressed up to 1.2 Å closer and relaxed again, and the lower minimum is kept. Stiffnesses are those between the layers' centres of mass, with each plane of atoms free to move as a whole, and that for shear is the mean of two directions. The parted layers keep the joint's lattice. Where a crystal has two unlike gaps that alternate, only one is calculated. Band gaps are found on a k-mesh, where any spin–orbit shift is r²SCAN's, and any shift to HSE06 is interpolated from a mesh that may be coarser. Energies and forces have no spin–orbit coupling or dipole correction. No other stacking, magnetic order or charge-density wave is sought.", "check_against_measurements": {"summary": "Against the shear modes of few-layer graphene, hBN and 18 stacks of chalcogenides, measured by Raman scattering or pump and probe, the mean shear stiffness was 38% off in a change between two of them, and it met the check's bar only without Bi₂Te₃ (Zhao et al., 2014), which had been set aside beforehand. It was too low in every case, and by 26 to 62% in the tellurides, among them MnBi₂Te₄ (Bartram et al., 2022), the only magnet or ternary, and one crystal's softer direction was threefold off (Froehlicher et al., 2017). Against breathing modes the normal stiffness was too low in 17 of 20 crystals, and most of its error is from Bi₂Te₃ and MnBi₂Te₄, whose measurements others contradict. The gap was 0.15 Å wider on average than 26 bulk crystals' (Crystallography Open Database), or 0.08 Å without the four whose outermost atoms are pnictogens. The work of separation missed its bar, and at 0.19 J/m² off in a change did no better than predicting none.", "properties": {"shear stiffness": {"bar": "met", "least_change_taken_as_resolved": "40%"}, "normal stiffness": {"bar": "missed, with an error in a change of 76% on all 20 crystals, against a bar of 28%, and 104% for predicting no change", "least_change_taken_as_resolved": "80%"}, "gap between the layers": {"bar": "missed, with an error in a change of 0.33 Å, against a bar of 0.15, and 0.64 for predicting no change", "least_change_taken_as_resolved": "0.35 Å"}}, "failed": {"work of separation": "an error in a change of 0.19 J/m², against a bar of 0.10 and 0.19 for predicting no change"}}, "start": "The layers began as they lie in a library's structure of the crystal, which a learned potential had relaxed. The library doesn't list that structure as measured. Their gap began at 2.60 Å. Once relaxed, they were pressed 0.5 Å closer and relaxed again, which led to the same energy, within 0.002 J/m².", "spins": "The spins began parallel. The cell's moment is 0.00 μB.", "k_mesh": [11, 10], "values": {"normal_stiffness_GPa_per_nm": 62.2, "breathing_mode_per_cm": 54.5, "breathing_mode_share_of_rigid_motion": 0.53, "shear_stiffness_GPa_per_nm": 73.4, "shear_modes_per_cm": [39.4, 58.4], "gap_between_outermost_nuclei_angstrom": 2.311, "nearest_atoms": "S–Ni", "nearest_distance_angstrom": 2.86, "work_of_separation_J_per_m2": 0.445, "rigid_pull_angstrom_and_J_per_m2": [[-0.358, 0.1154], [-0.178, 0.0218], [0.002, 0.0], [0.182, 0.0143], [0.362, 0.0473], [0.542, 0.0894], [0.722, 0.1348], [0.902, 0.18], [1.082, 0.2226]], "one_layer_as_it_lies_in_the_joint": {"method": "HSE06 without spin–orbit coupling", "band_gap_eV": 2.39}, "bilayer": {"method": "HSE06 without spin–orbit coupling", "band_gap_eV": 1.94}}, "structure_before_relaxing": {"lattice_angstrom": [[5.2376, 0.0, 0.0], [0.0, 5.3506, 0.0], [0.0, 0.0, 19.44]], "symbols": ["Ni", "S", "S", "S", "S", "Ni", "Ni", "S", "S", "S", "S", "Ni"], "positions_angstrom": [[2.619, 1.867, 7.843], [3.228, 3.883, 8.42], [4.628, 1.207, 8.42], [2.009, 5.201, 7.266], [0.61, 2.526, 7.266], [0.0, 4.542, 7.843], [2.619, 3.484, 11.597], [3.228, 0.149, 12.174], [4.628, 2.824, 12.174], [2.009, 1.468, 11.02], [0.61, 4.143, 11.02], [0.0, 0.809, 11.597]], "layer": [0, 0, 0, 0, 0, 0, 1, 1, 1, 1, 1, 1]}, "structure": {"lattice_angstrom": [[5.2069, 0.0, 0.0], [0.0, 5.3129, 0.0], [0.0, 0.0, 19.44]], "symbols": ["Ni", "S", "S", "S", "S", "Ni", "Ni", "S", "S", "S", "S", "Ni"], "positions_angstrom": [[2.578, 1.752, 8.08], [3.211, 3.775, 8.563], [4.599, 1.119, 8.563], [1.994, 5.078, 7.426], [0.609, 2.421, 7.426], [0.026, 4.408, 8.08], [2.629, 3.561, 11.358], [3.213, 0.235, 12.012], [4.598, 2.892, 12.012], [1.996, 1.538, 10.875], [0.608, 4.194, 10.875], [-0.026, 0.905, 11.358]], "layer": [0, 0, 0, 0, 0, 0, 1, 1, 1, 1, 1, 1]}, "run_times": ["r²SCAN+rVV10 relaxation of the lattice in the DFT code, 2 runs (12 atoms): 232 to 248 s each on 16 vCPUs (AMD EPYC).", "r²SCAN+rVV10 relaxation, 3 runs (6 to 12 atoms): 19 to 110 s each on 16 vCPUs (AMD EPYC).", "r²SCAN+rVV10 single points, 23 runs (12 atoms): 33 to 116 s each on 16 vCPUs (AMD EPYC, Intel Xeon).", "r²SCAN+rVV10 band edges, 4 runs (6 to 12 atoms): 51 to 129 s each on 16 vCPUs (AMD EPYC, Intel Xeon).", "HSE06 band edges, 2 runs (6 to 12 atoms): 434 to 2,011 s each on 16 vCPUs (AMD EPYC, Intel Xeon)."]}